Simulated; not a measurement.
{"material": "amorphous In₄₁Sn₂₃Ga₁₉W₁₇ oxide", "nominal_atomic_percent": {"Ga": 6.62, "In": 14.29, "O": 65.16, "Sn": 8.01, "W": 5.92}, "how_its_cells_were_made": "The learned potential PET-MAD-S 1.6 cooled 6 melts of about 100 atoms (starting temperature 2900 to 4000 K) at 65 to 220 K/ps, with its pressure corrected to DFT's, to 45% of their starting temperature, and then to 300 K in a few ps. VASP, in r²SCAN+rVV10 without spin, then relaxed each glass's atoms and volume at 0 K. Springs kept the hot anions from pairing. So fast a quench leaves more disorder than a real glass has, and the composition may really crystallise or unmix.", "cell": "Number 2 of 6. One cell's values scatter about the glass's.", "atoms_in_the_cell": {"Ga": 7, "In": 15, "O": 67, "Sn": 8, "W": 6}, "structure": {"method": "A learned potential's quench, last relaxed in r²SCAN+rVV10 by our DFT code.", "cubic_cell_side_angstrom": 10.917, "positions_angstrom": {"Ga": [[8.75, 6.19, 9.15], [2.64, 0.74, 4.5], [0.09, 9.94, 9.91], [0.24, 4.72, 7.85], [2.27, 9.35, 2.57], [9.69, 6.62, 5.63], [8.94, 3.25, 5.99]], "In": [[3.39, 4.26, 3.37], [4.85, 9.59, 5.11], [0.21, 9.36, 6.15], [5.2, 5.7, 10.11], [0.89, 3.41, 5.22], [5.81, 1.97, 4.81], [8.81, 0.81, 0.06], [5.97, 0.02, 2.21], [7.43, 8.87, 7.22], [0.19, 1.83, 8.7], [3.34, 3.54, 7.62], [0.74, 1.45, 1.64], [7.65, 8.25, 3.82], [9.85, 4.13, 2.92], [5.06, 9.35, 9.73]], "O": [[5.15, 1.7, 1.08], [1.58, 0.13, 5.89], [5.14, 4.3, 0.76], [7.1, 4.99, 9.64], [4.85, 2.5, 6.74], [7.84, 10.37, 3.81], [7.81, 2.68, 0.3], [1.53, 5.02, 3.93], [4.01, 7.51, 9.85], [0.07, 0.77, 10.6], [2.58, 1.24, 0.22], [0.99, 8.02, 2.79], [5.64, 9.06, 2.99], [2.08, 9.69, 9.57], [9.25, 7.06, 10.76], [1.78, 4.58, 6.79], [9.91, 4.6, 5.03], [0.53, 7.33, 5.57], [6.31, 6.52, 3.26], [10.45, 10.29, 4.3], [7.27, 3.47, 5.13], [6.41, 8.37, 5.52], [3.35, 8.66, 1.2], [7.75, 6.06, 5.61], [8.51, 8.69, 1.81], [3.82, 3.31, 9.65], [2.66, 3.46, 1.55], [8.04, 3.7, 7.55], [3.22, 6.74, 5.91], [9.21, 8.48, 6.29], [5.11, 5.15, 5.38], [4.23, 5.54, 8.17], [3.52, 6.34, 2.93], [10.7, 3.17, 1.13], [0.44, 8.66, 0.36], [4.67, 8.36, 7.64], [4.07, 0.13, 9.0], [6.32, 2.21, 9.05], [2.2, 8.93, 7.1], [4.47, 0.48, 3.91], [9.09, 9.88, 10.08], [6.45, 10.03, 0.32], [1.04, 3.79, 9.3], [7.8, 4.5, 2.78], [3.93, 10.8, 6.61], [6.08, 7.25, 0.48], [2.15, 1.56, 7.98], [9.54, 4.55, 9.72], [1.9, 0.19, 2.81], [9.88, 6.03, 7.57], [6.58, 10.23, 8.52], [7.46, 7.61, 8.94], [10.69, 2.25, 3.66], [3.03, 8.82, 4.19], [8.94, 1.47, 5.39], [9.37, 7.12, 3.74], [1.85, 5.93, 0.22], [10.58, 3.03, 7.0], [0.3, 10.56, 8.07], [10.51, 5.65, 1.7], [6.43, 0.34, 5.97], [1.8, 6.97, 8.61], [9.04, 1.89, 9.13], [9.6, 0.64, 1.99], [7.11, 1.63, 2.91], [5.34, 3.61, 3.41], [2.7, 2.58, 4.6]], "Sn": [[1.99, 6.96, 4.27], [7.81, 8.47, 10.84], [10.17, 7.57, 1.84], [4.9, 7.46, 2.1], [0.29, 4.72, 0.03], [2.13, 7.79, 10.56], [5.54, 0.83, 7.68], [6.58, 3.28, 1.78]], "W": [[2.48, 10.62, 7.83], [3.69, 2.58, 0.36], [6.62, 5.16, 4.55], [3.36, 7.12, 7.63], [9.26, 0.57, 3.85], [7.76, 3.26, 9.24]]}}, "density": {"method": "The volume that VASP's r²SCAN+rVV10 gave after the learned potential's quench.", "known_error": "It was 4% from the measured density (root mean square) in 45 oxide glasses and dense films.", "g_per_cm3": 6.81}, "thermal_conductivity": {"method": "Calculated by the harmonic theory of Allen and Feldman, in r²SCAN+rVV10 without spin, by our plane-wave PAW DFT code. That relaxed the cell's atoms again at its volume, to 0.003 eV/Å, and found its force constants by perturbation theory, at 500 eV and Γ. They were interpolated to 4×4×4 wavevectors, with the long-ranged forces of the Born charges. A mode's diffusivity sums its couplings to the others by the heat flux, and we gave that sum's delta function a Gaussian's standard deviation of 1 meV, which is four spacings of the lower half of the modes. The modes have Bose–Einstein statistics, and the structure is frozen at every temperature. Anharmonicity, the long free paths of sound waves, any electrons' heat and a film's interfaces are left out.", "known_error": "It usually reads low, and it failed its check on films. For about 55 bulk oxide glasses at room temperature, it gave a median 0.8 of the measured value, and 0.65 to 1.1 for eight in ten. About a quarter of those were measured as diffusivities, which we multiplied by our own heat capacities. For 19 oxide and nitride films the median was 0.8 too, but that range was 0.5 to 1.6, and it predicted the changes between one laboratory's films no better than assuming none. In–Zn and In–Ga–Zn oxides read 0.45 to 0.75, and no oxide of Hf or Zr could be checked. Other temperatures are nearly unchecked, and the cold values can be much lower still, as Si₃N₄'s was at 100 K.", "at_300_k_w_per_m_k": 0.747, "along_x_y_and_z_at_300_k_w_per_m_k": [0.752, 0.728, 0.761], "by_temperature_w_per_m_k": {"100 K": 0.408, "150 K": 0.542, "200 K": 0.636, "250 K": 0.701, "300 K": 0.747, "400 K": 0.804, "500 K": 0.835, "600 K": 0.854}}, "dielectric_response": {"method": "Perturbation theory in r²SCAN+rVV10 by our DFT code, on a shifted 2×2×2 mesh, with the ions' part from the harmonic modes at Γ. One soft mode can dominate that part in a cell.", "known_error": "These weren't themselves checked against measurements. In 356 oxide cells both constants were a median 2% above those of a method in VASP, whose static constant erred by about 25% against measured oxides. That one was 1.6 to 1.8 times too high for five of nine films with much La or Zr, and only 0.4 to 0.6 of the four highest measured constants, those of Nb₂O₅, SrTa₂O₆, LaLuO₃ and a bismuth borate.", "electronic_dielectric_constant": 4.31, "static_dielectric_constant": 17.8, "mean_born_charges_e": {"Ga": 3.17, "In": 3.45, "O": -2.1, "Sn": 4.14, "W": 5.63}}, "notes_on_the_results": {"remarks": ["1 of the 6 melts showed Bragg peaks at first, and ended amorphous only when cooled again, faster."]}, "run_times": ["r²SCAN+rVV10 relaxation, perturbation theory with a field and Allen–Feldman sums in our DFT code (103 atoms): 739 s on 16 vCPUs (AMD EPYC)."]}